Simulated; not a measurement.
{"formula": "BaRhSbO6", "space_group": "P312", "property": "electric field gradients and quadrupole couplings", "method": {"name": "r²SCAN", "program": "dft", "known_error": "In our tests on 74 crystals, none a known magnet or with a U, 83 quadrupole couplings lay typically 10% from the measured ones, but small ones can be far off, and in four salts with nearly degenerate d orbitals Fe's Mössbauer splittings were mostly 1.6 to 3 times too large."}, "notes": ["The gradients are for atoms at rest. Vzz is the tensor's principal value of largest size. A coupling is the size of eQVzz/h, for the isotope's tabulated quadrupole moment Q (Stone, IAEA, INDC(NDS)-0833, 2021).", "Spin–orbit coupling is left out, which can move the gradients at and beside Sb. In our tests it moved some heavy elements' by next to nothing, and Bi's in Bi₂Se₃ by over half.", "The gradients are those of the magnetic state, whose order, uneven filling of the orbitals or slight distortion can give a site a gradient or an asymmetry that the structure's symmetry forbids. Where it makes a site's atoms differ, the largest is given. An NQR line leaves out the hyperfine field of that order, which would split it.", "The remaining notes are on the crystal's structure and ground state.", "The magnetic orders were compared without spin–orbit coupling, which is strong on Rh, and can change which is lowest.", "r²SCAN can choose the wrong magnetic order, or give one to a crystal that really has none."], "caution": "Some of these results are doubtful; see the notes after them.", "structure": {"cell": {"a": 5.269, "c": 5.772}, "sites": [["Ba", "1a", 0, 0, 0], ["Rh", "1d", "1/3", "2/3", 0.5], ["Sb", "1f", "2/3", "1/3", 0.5], ["O", "6l", 0.0051, 0.3908, 0.3065]], "relaxed_in": "r²SCAN", "starting_structure": "a calculated one from the Alexandria database"}, "values": {"sites": {"Ba": {"Vzz_1e21_V_per_m2": -8.41, "asymmetry": 0.0, "isotope": "137Ba", "quadrupole_coupling_size_MHz": 48.0, "highest_NQR_line_MHz": 24.0}, "Rh": {"Vzz_1e21_V_per_m2": -19.1, "asymmetry": 0.0}, "Sb": {"Vzz_1e21_V_per_m2": 4.22, "asymmetry": 0.0, "Vzz_axis": "along c", "isotope": "121Sb", "quadrupole_coupling_size_MHz": 55.5, "highest_NQR_line_MHz": 16.6}, "O": {"Vzz_1e21_V_per_m2": 7.74, "asymmetry": 0.85, "isotope": "17O", "quadrupole_coupling_size_MHz": 4.79, "highest_NQR_line_MHz": 1.3}}}, "ground_state": {"method": "r²SCAN", "program": "dft", "energy_above_hull_meV_per_atom": 50, "magnetic_order": "antiferromagnetic"}, "notes_on_the_results": {"notes": ["By Löwdin's projections, Sb's p orbital along the axis of Vzz holds 0.57 electrons, and the two across it 0.59 each on average. These counts move charge from anions to cations, so they compare only between sites with like neighbours, and to about 0.03 electron. In our tests an imbalance of under 0.2 electron followed the gradient poorly.", "Where the asymmetry is near 1, Vzz's sign and axis say little.", "The remaining notes are on the crystal's structure and ground state.", "Without a U, the gap in r²SCAN of a compound with moments on an open d shell can be several times too narrow."]}, "run_times": {"this_property": ["r²SCAN single point with electric field gradients (18 atoms, 196 k-points, spin-polarised): 17 s on 16 vCPUs (AMD EPYC).", "r²SCAN single point (18 atoms, 196 k-points, spin-polarised): 23 s on 16 vCPUs (AMD EPYC).", "Together these used 11 vCPU-minutes."]}}